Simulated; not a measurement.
{"formula": "La2MgSnN", "space_group": "P4/mmm", "property": "orbital make-up of the electronic states", "method": {"name": "r²SCAN, with Löwdin's projections of the states", "program": "our DFT code", "known_error": "In our tests on 61 crystals, our DFT code and VASP agreed within 0.05 eV on a centre and 1 point on a share nine times in ten, but another choice of orbitals often changes a share by 10 to 60% of itself, and typically moves a centre by 0.1 eV, or by 0.3 for an early metal's d and 0.7 for a metal's p."}, "notes": ["Our DFT code projects the states on free atoms' orbitals, made orthogonal by Löwdin's method, and our own script averages over energy, so counts and shares are approximate.", "A shell's centre is the mean energy of the middle 80% of its filled states, over all its element's atoms, and its marks are the means around their 10% and 90% points. Its count includes its share of the bonds, so a formally empty shell has one too.", "What a shell has below the lowest energy that is counted, as in the 2s bands of N, O and F, is left out, so its count can be short.", "Energies are from the Fermi level, and states are counted down to −12 eV, or −17 for Sn 5s. A shell may have gaps between its marks, so its centre is a mean and needn't be a level. Weight in a distant band can pull a mark far out, and the centre too.", "Densities of states are of both spins, and are converged to about 5%, except beside narrow peaks and in dips. Those at the Fermi level are averaged over about 0.1 eV, so beside a steep edge they take in its tail.", "The rest of the states lies in shells that aren't named, such as most elements' outer s, or in no orbital, as between the atoms. Most metals' empty p shells aren't projected on, so their neighbours' counts and shares take in part of that weight.", "The d shell of La is wide enough to take in part of the neighbours' states, so its weight in the filled states and at the Fermi level can be too high.", "The f shell of La is empty in the free atom, so its count is mixed in from other states, and its weight in the filled states and at the Fermi level depends much on the projection.", "These states are calculated without spin–orbit coupling, which would split Sn 5p."], "values": {"filled_shells": {"La 5d": {"electrons_per_atom": 2.0, "centre_eV": -2.52, "lower_mark_eV": -5.8, "upper_mark_eV": -0.4}, "La 4f": {"electrons_per_atom": 0.2, "centre_eV": -1.97, "lower_mark_eV": -4.1, "upper_mark_eV": -0.2}, "Sn 5s": {"electrons_per_atom": 1.4, "centre_eV": -7.35, "lower_mark_eV": -7.7, "upper_mark_eV": -6.2}, "Sn 5p": {"electrons_per_atom": 3.1, "centre_eV": -2.0, "lower_mark_eV": -3.1, "upper_mark_eV": -1.2}, "N 2p": {"electrons_per_atom": 4.2, "centre_eV": -3.39, "lower_mark_eV": -4.8, "upper_mark_eV": -2.1}}, "states_at_the_fermi_level_per_eV_per_atom": 0.48, "mean_states_per_eV_per_atom_in_ranges_from_the_fermi_level": {"−1.5 to 0 eV": 0.31, "−0.3 to 0 eV": 0.43, "0 to 0.3 eV": 0.59, "0 to 1.5 eV": 0.69}, "shares_at_the_fermi_level_percent": {"La 5d": 59, "La 4f": 10, "Sn 5p": 10, "N 2p": 5, "Sn 5s": 1, "the rest": 15}, "states_at_the_fermi_level_per_eV_per_atom_of_its_element": {"La 5d": 0.7, "La 4f": 0.12, "Sn 5s": 0.025, "Sn 5p": 0.25, "N 2p": 0.11}}, "structure": {"cell": {"a": 5.153, "c": 4.489}, "sites": [["La", "2e", 0, 0.5, 0.5], ["Mg", "1a", 0, 0, 0], ["Sn", "1c", 0.5, 0.5, 0], ["N", "1b", 0, 0, 0.5]], "relaxed_in": "r²SCAN", "starting_structure": "a calculated one from the Alexandria database"}, "ground_state": {"method": "r²SCAN", "program": "our DFT code", "energy_above_hull_meV_per_atom": 54, "magnetic_order": "none"}, "notes_on_the_results": {"notes": ["Within 1.5 eV of the Fermi level the density of states, per eV and atom and averaged over about 0.1 eV, is highest (1.16) at +1.35 eV. Within 1.5 eV of the Fermi level it is lowest (0.018) at −0.75 eV."]}, "run_times": {"this_property": ["Our DFT code, r²SCAN single point with density of states (5 atoms, 392 k-points, 2,535-point k-mesh for the density of states): 24 s on 4 vCPUs (AMD EPYC)."]}}